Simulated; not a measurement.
{"formula": "Ba2Mn2As2O", "space_group": "C2/m", "property": "lattice thermal conductivity", "of": {"temperature_K": 300}, "method": {"name": "the phonons' Boltzmann equation with three-phonon, four-phonon and isotope scattering but none by spins, and wave-like tunnelling between branches, on forces from r²SCAN", "program": "The DFT code, phono3py 4.13 and FourPhonon 1.3, with our own scripts for the force constants", "known_error": "In our test of r²SCAN near 300 K on 44 crystals that are bonded in three dimensions, it lay typically 13% above single crystals' measured values and 50% above polycrystals', and one in ten was off by a factor of 2. None of those was a metal or a magnet, or held hydrogen."}, "notes": ["The crystal is taken as perfectly ordered, and any mixing of its elements on one kind of site, as in a solid solution, would usually lower the conductivity, and greatly if their masses differ widely.", "The conductivity is a mean over directions, for the perfect lattice as it is at 0 K, whether or not that survives to this temperature.", "The force constants were fitted to the forces in 206 randomly displaced supercells, with Born charges found by perturbation theory with PBEsol+U, on the crystal as relaxed in that, with a U of 3.9 eV on Mn.", "The forces are those of the antiferromagnetic state that was calculated, at 0 K. Heat that the spins carry is left out, and so is their scattering of phonons. That scattering would lower the lattice's part, above all where the spins are disordered. In our test at 300 K, MnF₂, MnO and MnTe, and NiO and Fe₂O₃ with a U, came out at 0.7 to 1.4 times their measured conductivities, but Cr₂O₃ at 3.4 times.", "The strongest bonds set the cubic forces' share, which says little of a loosely held atom.", "The carriers' medians are weighted by the heat that each mode carries, and that of the free path needn't be the product of the other two. These medians follow whichever modes still carry the heat, so more scattering can raise them.", "Branches are counted from the lowest at each wavevector.", "The phonons' mesh has 1,530 wavevectors, and a listed mode's share of the heat is that of all its equivalent wavevectors together. The modes nearest Γ also stand for the longer waves that the mesh misses, so their shares, and those of the lowest frequencies, depend on the mesh.", "Tunnelling between branches is in the conductivity, and is left out of the shares of the heat and of the medians.", "The grains' walls are taken to scatter every phonon. The values by axis within one grain have the bulk crystal's tunnelling.", "The heat capacity and the diffusivity too are the vibrations' alone.", "Wavevectors q are in the reciprocal axes of the conventional cell.", "The remaining notes are on the crystal's structure and ground state.", "r²SCAN can choose the wrong magnetic order, or give one to a crystal that really has none."], "caution": "The crystal's structure or ground state is in some doubt; see the notes after the results.", "structure": {"cell": {"a": 12.038, "b": 4.199, "c": 7.53, "beta": 121.79}, "sites": [["Ba", "4i", 0.4509, 0, 0.7035], ["Mn", "4i", 0.1865, 0, 0.0677], ["As", "4i", 0.1895, 0, 0.7304], ["O", "2a", 0, 0, 0]], "relaxed_in": "r²SCAN", "starting_structure": "a calculated one from the Materials Project"}, "values": {"conductivity_W_per_m_K": 3.4, "conductivity_by_axis_W_per_m_K": {"a": 4.2, "b": 3.7, "c": 3.0}, "principal_conductivities_W_per_m_K": [2.4, 3.7, 4.2], "isotopically_pure_conductivity_W_per_m_K": 3.4, "conductivity_in_100_nm_grains_W_per_m_K": 2.4, "conductivity_by_axis_within_one_100_nm_grain_W_per_m_K": {"a": 2.8, "b": 2.7, "c": 2.0}, "frequency_below_which_heat_is_carried_in_100_nm_grains_cm-1": {"50%": 58, "90%": 119}, "percent_of_heat_by_the_lowest_three_branches_in_100_nm_grains": 66, "lattice_thermal_diffusivity_mm2_per_s": 2.0, "isochoric_heat_capacity_MJ_per_m3_K": 1.68, "heat_carriers": {"median_free_path_nm": 31, "median_speed_km_per_s": 2.2, "median_lifetime_ps": 13, "percent_of_heat_capacity_that_carries_half_the_heat": 1.3}, "frequency_below_which_heat_is_carried_cm-1": {"50%": 48, "90%": 103}, "percent_of_heat_by_frequency_cm-1": {"0 to 20": 11, "20 to 40": 28, "40 to 60": 26, "60 to 80": 17, "80 to 100": 8, "100 to 120": 4, "120 to 140": 2, "140 to 160": 1, "over 160": 4}, "percent_of_heat_by_branch": {"1": 21, "2": 29, "3": 26, "4": 6, "5": 4, "6": 3, "7 to 21": 12}, "modes_that_carry_the_most_heat": [{"branch": 3, "at": "q = (1/5, 0, −1/9)", "equivalent_wavevectors": 2, "frequency_cm-1": 28, "speed_km_per_s": 4.6, "lifetime_ps": 55, "percent_of_heat": 2.3}, {"branch": 3, "at": "q = (0, 1/17, 0)", "equivalent_wavevectors": 2, "frequency_cm-1": 20, "speed_km_per_s": 4.2, "lifetime_ps": 78, "percent_of_heat": 2.1}, {"branch": 2, "at": "q = (0, 0, 1/9)", "equivalent_wavevectors": 2, "frequency_cm-1": 14, "speed_km_per_s": 2.5, "lifetime_ps": 170, "percent_of_heat": 2.1}, {"branch": 3, "at": "q = (1/5, 0, 0)", "equivalent_wavevectors": 2, "frequency_cm-1": 29, "speed_km_per_s": 4.4, "lifetime_ps": 50, "percent_of_heat": 1.9}, {"branch": 3, "at": "q = (1/5, 1/17, −1/9)", "equivalent_wavevectors": 4, "frequency_cm-1": 32, "speed_km_per_s": 4.2, "lifetime_ps": 32, "percent_of_heat": 1.8}, {"branch": 1, "at": "q = (0, 1/17, 1/9)", "equivalent_wavevectors": 4, "frequency_cm-1": 15, "speed_km_per_s": 2.0, "lifetime_ps": 130, "percent_of_heat": 1.7}, {"branch": 2, "at": "q = (1/5, 1/17, −1/9)", "equivalent_wavevectors": 4, "frequency_cm-1": 22, "speed_km_per_s": 2.9, "lifetime_ps": 56, "percent_of_heat": 1.5}, {"branch": 2, "at": "q = (0, 1/17, 1/9)", "equivalent_wavevectors": 4, "frequency_cm-1": 19, "speed_km_per_s": 2.7, "lifetime_ps": 65, "percent_of_heat": 1.5}], "heat_capacity_weighted_anharmonic_linewidth_percent_of_frequency": 1.5, "cubic_forces_at_classical_thermal_displacements_percent_of_harmonic": 20, "four_phonon_percent_of_heat_carrying_phonons_scattering": 13, "tunnelling_percent_of_conductivity": 3}, "ground_state": {"method": "r²SCAN", "program": "dft", "energy_above_hull_meV_per_atom": 0, "magnetic_order": "antiferromagnetic"}, "notes_on_the_results": {"notes": ["The direction of the lowest principal value lies 5° from the normal to a and b.", "The conductivity would be 21% higher without four-phonon scattering, and 1% lower in the relaxation-time approximation.", "Our own correction for the longest sound waves, which phono3py's mesh samples poorly, gives 10% of the conductivity.", "Tunnelling isn't calculated again for the mean values without four-phonon scattering, with one isotope of each element and in grains, but is held at 0.09 W/(m K).", "By the fitted force constants, the lowest optical mode at Γ is 61 cm⁻¹, moving the atoms mostly along b, with 100% of its kinetic energy on Ba; and the lowest mode of the waves that double the cell, at q = (0, 0, 1/2), is 41 cm⁻¹, moving the atoms mostly along b, with 63% of its kinetic energy on Ba, 18% on As and 17% on Mn.", "A separate calculation of its harmonic spectrum, by frozen waves, found no imaginary mode at its own wavevectors.", "The remaining notes are on the crystal's structure and ground state.", "Without a U, the gap in r²SCAN of a compound with moments on an open d shell can be several times too narrow."]}, "run_times": {"this_property": ["Drawing of randomly displaced supercells: 1 s on 4 vCPUs (Intel Xeon).", "r²SCAN single point, 168 runs (spin-polarised): from 9 s (28 atoms, 2×2×2 k-mesh) to 38 s (35 atoms, 12 k-points) on 16 vCPUs, summing to 51 min.", "r²SCAN single point, 42 runs (21 atoms, 12 k-points, spin-polarised): 28 to 44 s each on 4 vCPUs (AMD EPYC), summing to 24 min.", "PBEsol+U single point, 2 runs (7 atoms, spin-polarised): 10 s (60 k-points) and 20 s (240 k-points) on 4 vCPUs (AMD EPYC).", "PBEsol+U relaxation (7 atoms, 60 k-points, spin-polarised, 6 steps): 16 s on 4 vCPUs (AMD EPYC).", "PBEsol+U single point with band energies (7 atoms, 240 k-points, bands at 110 k-points, spin-polarised): 18 s on 16 vCPUs (AMD EPYC).", "PBEsol+U single point with band energies (7 atoms, 240 k-points, bands at 5 k-points, spin-polarised): 20 s on 4 vCPUs (AMD EPYC).", "PBEsol+U DFPT permittivity and Born charges with their ground state (7 atoms, 144 k-points, 192-point k-mesh for the field's response in a reduced basis, 960-point k-mesh for the sum of the electric susceptibility, spin-polarised): 3.3 min on 16 vCPUs (AMD EPYC).", "phono3py and FourPhonon, phonon Boltzmann transport with three-phonon scattering and randomly sampled four-phonon processes, after a fit of force constants to given forces (7 atoms, 1,530 three-phonon q-points): 5.3 min on 16 vCPUs (AMD EPYC).", "Together these used 18 vCPU-hours."]}}